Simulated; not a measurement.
{"formula": "TaPd6Pt", "space_group": "I4/mmm", "property": "relaxed structure and formation energy", "method": {"name": "r²SCAN", "program": "dft", "known_error": "On alloys and other crystals with few anions or none in our tests, it missed measured formation enthalpies by 0.05 eV per atom and volumes by 1.5% on average. Its competing phases and elements may have used one too. Put on one zero, their energies agreed within 0.13 meV per atom in nine of ten, but about one magnetic run in fifty ended in another state."}, "notes": ["A learned potential took the relaxation's first steps, and DFT finished it. No distortion of lower symmetry was looked for, except any that an order of spins or orbitals brings, so the crystal may be unstable against one.", "The values with spin–orbit coupling rest on a further run, with no atom moved. All the others leave it out.", "The hull is built from a list of measured and predicted phases of these elements, in the same method. Most of those were relaxed by a learned potential and then loosely by DFT, which in a few left the potential's cell as it was.", "In our tests the cohesive energies of 22 transition metals missed by 0.4 eV per atom on average, and a compound carries its elements' errors in proportion.", "The states at the Fermi level are averaged over about 0.1 eV.", "A label such as Pd1 counts that element's sites, in the structure's order.", "The formation energy is relative to bcc Ta, fcc Pd (ferromagnetic in r²SCAN, unlike the real metal; the moments lower that metal by about 10 meV per Pd atom) and fcc Pt.", "Our list of phases has no other structure of this formula, so none was compared."], "values": {"formation_energy_eV_per_atom": -0.368, "energy_above_hull_meV_per_atom": 16, "cohesive_energy_eV_per_atom": 5.15, "band_gap_eV": 0.0, "states_at_fermi_level_per_eV_per_atom": 0.39, "unenhanced_sommerfeld_coefficient_mJ_per_K2_per_mol_of_atoms": 0.92, "density_g_per_cm3": 13.89, "volume_Å3_per_atom": 15.16, "magnetic_order": "none", "formation_energy_with_spin_orbit_eV_per_atom": -0.365, "band_gap_with_spin_orbit_eV": 0.0, "states_at_fermi_level_with_spin_orbit_per_eV_per_atom": 0.4, "dimensions_of_bonding": 3, "is_polar": false, "nearest_neighbours_Å": {"Pd–Pt": 2.74, "Ta–Pd": 2.74, "Pd–Pd": 2.79}, "neighbours": {"Ta": "8 Pd at 2.74 Å and 4 Pt at 2.79 Å [cuboctahedron]", "Pd1": "12 Pd (8 at 2.79 and 4 at 2.83 Å) [cuboctahedron]", "Pd2": "2 Ta at 2.74 Å, 2 Pt at 2.74 Å and 8 Pd (6 at 2.79 and 2 at 2.83 Å) [cuboctahedron]", "Pt": "8 Pd at 2.74 Å and 4 Ta at 2.79 Å [cuboctahedron]"}, "shortest_distances_of_other_pairs_Å": {"Ta–Ta": 3.95, "Pt–Pt": 3.95}, "lowest_mixture_of_other_formulas": [{"formula": "TaPd8", "space_group": "I4/mmm", "share_of_atoms": 0.703, "formation_energy_eV_per_atom": -0.328, "structure_is_from": "OQMD"}, {"formula": "Ta2Pd5Pt5", "space_group": "C2/m", "share_of_atoms": 0.25, "formation_energy_eV_per_atom": -0.537, "structure_is_from": "Alexandria"}, {"formula": "TaPd4Pt4", "space_group": "I4/mmm", "share_of_atoms": 0.047, "formation_energy_eV_per_atom": -0.403, "structure_is_by_analogy": true}], "energy_above_that_mixture_meV_per_atom": 16}, "structure": {"cell": {"a": 3.949, "c": 15.559}, "sites": [["Ta", "2a", 0, 0, 0], ["Pd", "4e", 0, 0, 0.2519], ["Pd", "8g", 0, 0.5, 0.1217], ["Pt", "2b", 0, 0, 0.5]], "relaxed_in": "r²SCAN", "before_relaxation": {"source": "a calculated one from the Alexandria database", "space_group": "I4/mmm", "cell": {"a": 3.979, "c": 15.759}, "sites": [["Ta", "2a", 0, 0, 0], ["Pd", "4e", 0, 0, 0.2522], ["Pd", "8g", 0, 0.5, 0.1215], ["Pt", "2b", 0, 0, 0.5]]}}, "notes_on_the_results": {"notes": ["The relaxed crystal is itself among the listed phases, one from Alexandria.", "No lower state came from starting with parallel or opposed spins."]}, "run_times": {"relaxation_and_ground_state": ["The learned potential PET-MAD, first guess at the structure, which DFT may not use (8 atoms): 18 s on 4 vCPUs (AMD EPYC).", "r²SCAN single point, 12 runs: from 7 s (8 atoms, 243 k-points, light settings) to 35 s (16 atoms, 196 k-points, spin-polarised, light settings) on 4 vCPUs (AMD EPYC), summing to 3.0 min.", "r²SCAN single point, 2 runs (16 atoms, spin-polarised, light settings): 13 s (200 k-points) and 19 s (288 k-points) on 16 vCPUs (AMD EPYC).", "r²SCAN relaxation (8 atoms, 400 k-points, 5 steps): 17 s on 4 vCPUs (AMD EPYC).", "r²SCAN single point with band energies (8 atoms, 400 k-points, bands at 172 k-points): 19 s on 4 vCPUs (AMD EPYC).", "r²SCAN single point with density of states (8 atoms, 144 k-points, 1,152-point k-mesh for the density of states): 16 s on 4 vCPUs (AMD EPYC).", "r²SCAN+SOC single point with density of states (8 atoms, 144 k-points, 1,152-point k-mesh for the density of states): 17 s on 16 vCPUs (AMD EPYC).", "Together these used 30 vCPU-minutes."]}}